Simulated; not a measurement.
{"film": "amorphous In–Ga oxide (In:Ga = 1:1)", "defect": "an added water molecule", "series": "Water molecules in amorphous In–Ga oxide (In:Ga = 1:1), from site to site", "method": "Plane-wave PAW DFT in our DFT code, at the one k-point (¼, ¼, ¼) and at the film's own fixed lattice. r²SCAN found the structures, with the middle of a smooth cutoff at 330 eV in the searches and then at 540 eV. HSE06, DD-PBE0 and HISS are single points at those structures, at 510 eV. DD-PBE0 has 1/ε∞ = 0.275 of exact exchange, by the film's calculated ε∞, and HISS is a double range-separated hybrid. An even number of electrons was relaxed without spin, and then tested for a lower magnetic state in r²SCAN, but not in the hybrids. \"HSE06, relaxed\" is no single point, but has each structure converged again in HSE06. At each charge DFT relaxed starting structures about the site. Where a first round of those gave a form of the wanted sort, with an even number of electrons, a learned potential proposed more. The lowest form of that sort was taken, which needn't be the lowest in the cell. Where hops were searched, it then settled, step by step, into any lower minimum that it reaches with its charge kept, either over less than 0.2 eV or, if that minimum is no hop away, by a way no higher than its lowest hop. The film wasn't annealed about it. Only the neutral molecule was searched, whole or split into two hydroxyls. For those, each H in turn was also tried on every O within 6 Å of the chosen one, so they needn't be neighbours. The first starts lay within about 3.5 Å of the chosen O, and were followed wherever they relaxed to. No dispersion correction was added, which would lower a molecule's energy in the film. Its turning and rattling are treated as harmonic vibrations, which is crude in a wide void. A formation energy counts from the free molecule at rest. The edges are from a 2×2×2 mesh through Γ. Electrons that spread over more than a quarter of the atoms are the band's, and give no value. Atoms' charges and spins, lengths and harmonic wavenumbers are r²SCAN's, the last with all but the defect's own atoms held. A free energy adds the ideal gases, those atoms' modes and an O₂'s spin states, less the chosen O's three modes for each O of the film that those atoms include or replace, and no other change in the film's vibrations or edges. To see whether the glass itself had relaxed, each of r²SCAN's forms was undone and relaxed, which can miss a gain. A form one hop away wasn't, and may include one. It's the end of a hop that was recorded, and others may end lower. In, Ga and Zn count as bonded to O, F or N within 2.65, 2.35 and 2.5 Å, and to Cl within 0.35 more. Two anions are bonded within 2.1 Å, or 2.3 with Cl. A metal's count of O leaves out an added O₂. Its bond to O is broken or made if it passes that length by 0.15 Å on both sides. Coordinates are in Å from the middle of the defect's anions, or from the O that has most of a lone hole, as are a form's distances to the chosen site and to other forms. The film's change leaves out any atom that is added or taken out, with its bonds.", "film's_making": "The film is modelled by 8 cubic, periodic and stoichiometric cells of 180 atoms, with no surface and no hydrogen of their own. A learned potential cooled each from a melt, at 10 K/ps from 1,900 to 700 K, at no pressure. r²SCAN relaxed the cells to zero pressure, though a cube keeps a shear stress of about 1 GPa, and aged them: it put a vacancy (neutral, and +2) or a proton at each O, or a hydride beside each metal atom, relaxed, undid that and relaxed again, and kept any form that was over 0.04 eV lower with no O–O or metal–metal bond. A wider search can still find lower ones. A sputtered or ALD film isn't made so, and its structure may differ.", "known_errors": "At 30 sites of ten such defects in three compositions, r²SCAN's search was repeated with up to twice the starts and other random shakes. Of their 55 forms, 51 kept their energy within 0.05 eV. The other four differed by 0.3 to 0.5 eV (20 to 35% of r²SCAN's mean gap), two each way, so a search can miss a lower form. In cells four times as large, relaxed again in r²SCAN at the lower cutoff and with no new search, 55 formation energies moved by 0.13 eV, and 39 levels by 0.12 (root mean squares; both about 9% of that gap). Those of charged added O, of two holes and of two trapped electrons moved by up to 0.5. At the same structures, 16 r²SCAN levels differed in VASP by 0.04 eV, and 47 formation energies by 0.08 (root mean squares; 3 and 6% of that gap).", "lab_check": "No energy or level of this defect in an amorphous film was compared with a measurement, so those and their trends with composition are unchecked. In crystals, the enthalpies of making Zn(OH)₂, GaOOH and In(OH)₃ from their metals' oxides and water vapour were compared with measured ones, at 298 K and with r²SCAN's harmonic modes. HSE06's were 20% off (0.14 eV for each H₂O; a root mean square), within our bar of 0.2 eV, DD-PBE0's 19%, HISS's 18% and r²SCAN's 6%. HSE06's changes between metals were off by 97% of the measured changes (0.2 eV), which misses our bar of 50%, mostly as it binds GaOOH's water too weakly. The other hybrids' were about as far off, and r²SCAN's by 25%.", "cell": {"atoms": "In36 Ga36 O108", "side_Å": 13.23, "film's_density_g/cm³": 6.02}, "site": "cell 6, site 174, an O that was chosen beside its cell's widest void", "cell's_gap_eV": {"r²SCAN": 1.8, "HSE06": 2.84, "DD-PBE0": 3.78, "HISS": 3.79, "HSE06, relaxed": 2.9}, "charges": [{"charge": "0", "starting_structures": "187", "it_is": "two hydroxyls", "its_anions": [{"atom": "O", "its_metals_(and_how_many_O_each_has)": "In at 2.15 Å (5 O), Ga at 2.19 Å (5 O), In at 2.34 Å (6 O)", "Bader_charge_e": -1.27}, {"atom": "O", "its_metals_(and_how_many_O_each_has)": "In at 2.21 Å (6 O), In at 2.29 Å (6 O)", "Bader_charge_e": -1.27}], "hydrogen": [{"nearest_O_Å": 0.967, "next_O_Å": 2.05, "between_those_O_Å": 2.99, "nearest_O's_metals": "In at 2.21 Å (6 O), In at 2.29 Å (6 O)", "other_H_Å": 7.534, "Bader_charge_e": 0.57}, {"nearest_O_Å": 0.976, "next_O_Å": 2.19, "between_those_O_Å": 3.1, "nearest_O's_metals": "In at 2.15 Å (5 O), Ga at 2.19 Å (5 O), In at 2.34 Å (6 O)", "other_H_Å": 7.534, "Bader_charge_e": 0.6}], "from_the_chosen_site_Å": 2.72, "film's_change": {"furthest_move": "O by 0.69 Å", "move_over_0.5_Å": "1 O", "bonds_made": "2 In–O"}, "atoms_within_3.5_Å_xyz": "Ga -0.89 -0.24 0.23; O 0.43 -1.13 -0.72; O 0.29 1.93 -0.43; O -0.83 0.48 1.92; O -2.10 0.82 -0.73; Ga 2.18 -1.50 -0.38; O -1.88 -1.70 0.86; Ga -1.40 2.45 -1.08; O 0.22 0.36 -3.06; O 1.67 -1.26 2.51; In 0.43 -1.74 -2.81; In 1.22 2.04 -2.38; H 2.78 1.08 1.55; O 2.18 1.55 2.15; O -2.18 -1.55 -2.15; In 1.12 3.08 1.06", "its_own_atoms'_wavenumbers_cm⁻¹": [3680, 3559, 987, 874, 771, 678, 438, 392, 347, 300, 276, 236], "formation_energy_eV": {"r²SCAN": -1.22, "HSE06": -0.87, "DD-PBE0": -0.94, "HISS": -1.15, "HSE06, relaxed": -0.87}, "to_add_for_a_free_energy_eV": {"against": "0.01 bar of H₂O", "100 °C": 0.84}, "lowest_form_of_the_other_sort": {"it_is": "a whole molecule", "its_anions": [{"atom": "O", "its_metals_(and_how_many_O_each_has)": "In at 2.27 Å (5 O)", "Bader_charge_e": -1.27}], "hydrogen": [{"nearest_O_Å": 0.988, "next_O_Å": 1.69, "between_those_O_Å": 2.64, "nearest_O's_metals": "In at 2.27 Å (5 O)", "other_H_Å": 1.608, "Bader_charge_e": 0.63}, {"nearest_O_Å": 0.995, "next_O_Å": 1.69, "between_those_O_Å": 2.68, "nearest_O's_metals": "In at 2.27 Å (5 O)", "other_H_Å": 1.608, "Bader_charge_e": 0.64}], "from_the_chosen_site_Å": 2.63, "film's_change": {"furthest_move": "In by 0.31 Å"}, "its_own_atoms'_wavenumbers_cm⁻¹": [3274, 3115, 1617, 919, 871, 703, 332, 240, 186], "formation_energy_eV": {"r²SCAN": -0.99, "HSE06": -0.63, "DD-PBE0": -0.65, "HISS": -0.69, "HSE06, relaxed": -0.64}, "to_add_for_a_free_energy_eV": {"against": "0.01 bar of H₂O", "100 °C": 0.84}}}], "two_hydroxyls_over_the_whole_molecule_eV": {"r²SCAN": -0.22, "HSE06": -0.24, "DD-PBE0": -0.29, "HISS": -0.47, "HSE06, relaxed": -0.23}, "note_on_the_runs": "A run of rough relaxations has up to four, with the time of all and the steps of the longest.", "run_times": ["rough r²SCAN relaxations of a search, in our DFT code, 50 runs (180 to 183 atoms): 143 to 2,729 s each on 4 vCPUs (AMD EPYC, Intel Xeon).", "relaxations with a learned potential, and not DFT (183 atoms): 6 s on one shared H100.", "r²SCAN relaxation and single point, in our DFT code, 3 runs (180 to 183 atoms): 259 to 772 s each on 8 vCPUs (AMD EPYC, Intel Xeon).", "single points in HSE06, DD-PBE0, HISS, with the search for lower states, in our DFT code, 2 runs (183 atoms): 42 to 64 s each on one H100.", "HSE06 relaxation and single point, in our DFT code, 2 runs (183 atoms): 36 to 46 s each on one H100.", "r²SCAN force constants by finite differences, in our DFT code, 3 runs (180 to 183 atoms): 233 to 827 s each on 8 vCPUs (AMD EPYC).", "the molecule H₂O in each method, with its modes, in our DFT code (3 atoms): 227 s on 8 vCPUs (AMD EPYC).", "rough r²SCAN relaxations of a search, in our DFT code (180 atoms): 53 s on 8 vCPUs (AMD EPYC).", "single points in HSE06, DD-PBE0, HISS, with the search for lower states, in our DFT code (180 atoms): 57 s on one H200.", "HSE06 relaxation and single point, in our DFT code (180 atoms): 28 s on one H200.", "single points in r²SCAN, HSE06, DD-PBE0, HISS, with the search for lower states, in our DFT code (180 atoms): 139 s on one H200.", "single points in HSE06, with the search for lower states, in our DFT code (180 atoms): 39 s on one H200."]}